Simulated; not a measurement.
{"material": "amorphous Hf₆₃Zn₃₇ oxide", "family": "optical oxide films and glasses", "design": {"base": "Hf", "second": "Zn", "second_percent": 37, "third": null, "third_percent": 0, "fourth": null, "fourth_percent": 0}, "nominal_atomic_percent": {"Hf": 23.95, "O": 61.98, "Zn": 14.07}, "method": "One cell of this glass, which learned potentials quenched from the melt and DFT then relaxed. One cell's values scatter about the glass's. Springs kept the hot anions from pairing. So fast a quench leaves more disorder than a real glass has, and the composition may really crystallise or unmix. VASP then calculated the cells in r²SCAN+rVV10 at one k-point, without spin. A cell counts as relaxed if no force is over 0.15 eV/Å. A learned potential proposes how the ions follow a strain or a field, and directions in which it slides are pinned. That can leave one cell's modulus a fifth too high. The moduli are Voigt's averages, an upper bound. Neighbours are counted within 1.32 times the cation's usual distance to its three nearest anions, and their means are over the cations. The mean bond length averages each kind of bond's median. The formation energy is from the elements' crystals and molecules, whose runs had their own cutoff and k-meshes, with no correction. The electrons' responses are plain r²SCAN's. The spectrum is of independent electrons on a finer mesh, with the empty bands raised by HSE06's shift. Tauc's line is fitted where α is 30,000 to 200,000 per cm, and no gap is given where it ends well below the cells' lowest transitions. The index is at 633 nm, from ε∞ in a finite field, with that spectrum's dispersion.", "check_against_measurements": {"summary": "Against measurements on dense films and bulk glasses of oxides and oxynitrides, this method's mean error, and its root-mean-square error in a change, were: density 1% low and 5% (45 cases); Young's modulus 18% low and 21% (29 cases); index 1% high and 3% (34 cases); dielectric constant κ 3% low and 37% (76 cases); Tauc gap 13% low and 23% (31 cases, and 1 with no value). Over amorphous materials of all sorts, they were 1% high and 2% for 50 bond lengths, and 1% high and 13% for 53 coordination numbers. No formation energy or thermal conductivity was compared.", "properties": {"density": {"bar": "met", "least_change_taken_as_resolved": "12%"}, "Young's modulus": {"bar": "missed, with an error in a change of 21% (23% among films), against a bar of 11% and 64% for predicting no change", "least_change_taken_as_resolved": "26%"}, "refractive index": {"bar": "missed, with an error in a change of 4.1% among films, against a bar of 3.5% and 19% for predicting no change", "least_change_taken_as_resolved": "7%"}, "dielectric constant κ": {"bar": "missed, with an error in a change of 37% (45% among films), against a bar of 15% and 90% for predicting no change", "least_change_taken_as_resolved": "57%"}, "Tauc gap": {"bar": "missed, with an error in a change of 23%, against a bar of 9% and 39% for predicting no change", "least_change_taken_as_resolved": "26%"}, "mean bond length": {"bar": "missed, with an error in a change of 2.7% among films, against a bar of 2% and 22% for predicting no change", "least_change_taken_as_resolved": "4%"}, "mean coordination number": {"bar": "missed, with an error in a change of 13% (15% among films), against a bar of 10% and 69% for predicting no change", "least_change_taken_as_resolved": "17%"}}}, "atoms_in_the_cell": {"Hf": 24, "O": 62, "Zn": 14}, "density_g_per_cm3": 8.321, "youngs_modulus_gpa": 121.825, "mean_coordination": 5.632, "mean_bond_length_angstrom": 2.069, "formation_energy_ev_per_atom": -3.105, "static_dielectric_constant": 16.613, "refractive_index": 2.044, "tauc_gap_ev": 5.076, "bulk_modulus_gpa": 116.882, "shear_modulus_gpa": 45.927, "electronic_dielectric_constant": 4.058, "hse06_gap_between_levels_at_gamma_ev": 4.721, "failures": [], "structure_from_the_learned_potential": {"cubic_cell_side_angstrom": 10.773, "positions_angstrom": {"Hf": [[1.409, 8.535, 9.413], [7.25, 5.848, 4.297], [4.412, 8.851, 8.683], [1.084, 0.638, 7.445], [0.398, 9.429, 4.674], [9.874, 1.343, 3.109], [7.09, 1.094, 5.641], [9.669, 5.76, 8.964], [3.148, 0.971, 9.848], [9.507, 3.188, 6.066], [9.916, 7.445, 1.494], [3.982, 0.914, 5.864], [4.283, 8.947, 3.409], [1.822, 6.84, 3.525], [10.181, 4.502, 2.861], [6.301, 8.476, 5.956], [9.3, 9.117, 7.446], [4.832, 3.971, 0.053], [4.735, 3.938, 3.853], [4.557, 7.177, 0.708], [1.733, 3.805, 5.198], [7.497, 9.519, 2.897], [0.091, 2.729, 10.508], [7.951, 1.865, 0.555]], "O": [[0.648, 3.437, 1.526], [8.771, 3.074, 2.086], [3.339, 2.96, 9.973], [3.019, 1.646, 7.493], [5.755, 2.108, 4.491], [6.367, 10.202, 4.605], [2.26, 8.983, 3.506], [8.444, 8.84, 1.247], [3.259, 2.589, 4.86], [0.424, 7.083, 8.443], [0.547, 2.426, 6.569], [9.018, 2.865, 9.907], [2.862, 0.465, 0.87], [3.457, 5.481, 0.351], [8.798, 4.613, 4.73], [5.643, 1.406, 7.012], [1.575, 7.572, 5.467], [10.747, 7.985, 3.271], [10.648, 9.932, 8.771], [5.812, 8.241, 10.116], [2.963, 4.997, 3.941], [5.63, 7.505, 7.692], [9.165, 6.017, 0.18], [0.477, 4.559, 9.765], [0.039, 2.984, 4.114], [8.713, 7.709, 8.73], [4.968, 10.738, 9.591], [6.01, 5.749, 0.17], [0.714, 6.016, 1.903], [6.415, 2.73, 10.417], [4.678, 9.797, 6.845], [9.879, 0.966, 0.989], [4.679, 3.035, 1.922], [3.217, 8.222, 10.418], [3.989, 0.195, 3.681], [5.736, 4.863, 5.354], [2.378, 4.646, 6.857], [8.744, 6.048, 2.681], [0.504, 5.421, 4.452], [8.662, 1.832, 4.689], [2.868, 7.749, 7.93], [6.124, 5.076, 2.811], [3.633, 7.203, 2.48], [0.765, 0.416, 3.577], [8.037, 2.389, 7.149], [9.811, 8.149, 5.816], [7.719, 5.246, 8.555], [7.44, 6.789, 6.107], [6.924, 0.566, 1.908], [0.266, 8.597, 0.29], [5.543, 8.962, 1.822], [7.791, 0.162, 10.015], [10.392, 10.555, 6.294], [10.034, 4.909, 7.079], [2.473, 10.137, 8.697], [2.181, 10.474, 5.902], [4.552, 7.933, 5.058], [1.108, 1.473, 9.391], [5.19, 4.28, 8.527], [6.975, 7.865, 3.899], [7.525, 10.018, 6.985], [9.19, 10.24, 3.658]], "Zn": [[3.041, 8.665, 6.17], [5.996, 5.524, 7.2], [7.117, 3.409, 8.613], [9.845, 6.27, 5.698], [6.974, 6.945, 9.26], [1.648, 5.015, 0.502], [6.552, 0.5, 8.491], [6.309, 9.943, 0.204], [9.62, 10.074, 10.641], [2.308, 0.239, 2.586], [1.707, 6.375, 7.136], [5.273, 1.314, 2.676], [7.541, 5.4, 1.239], [3.496, 3.551, 7.991]]}}, "structure_relaxed_by_dft": {"cubic_cell_side_angstrom": 10.73, "positions_angstrom": {"Hf": [[1.418, 8.504, 9.381], [7.215, 5.826, 4.278], [4.398, 8.83, 8.655], [1.078, 0.641, 7.424], [0.388, 9.397, 4.663], [9.84, 1.351, 3.085], [7.058, 1.084, 5.587], [9.636, 5.719, 8.937], [3.16, 0.983, 9.809], [9.47, 3.162, 6.038], [9.882, 7.412, 1.484], [3.959, 0.913, 5.841], [4.29, 8.92, 3.42], [1.824, 6.824, 3.506], [10.136, 4.502, 2.85], [6.275, 8.435, 5.939], [9.262, 9.074, 7.431], [4.815, 3.978, 0.03], [4.707, 3.919, 3.82], [4.561, 7.165, 0.716], [1.719, 3.799, 5.173], [7.467, 9.483, 2.879], [0.099, 2.704, 10.481], [7.918, 1.862, 0.529]], "O": [[0.649, 3.4, 1.548], [8.72, 3.078, 2.06], [3.274, 2.98, 9.958], [3.013, 1.642, 7.489], [5.743, 2.104, 4.436], [6.31, 10.147, 4.572], [2.253, 8.958, 3.501], [8.41, 8.805, 1.23], [3.257, 2.599, 4.852], [0.399, 7.066, 8.411], [0.558, 2.419, 6.546], [8.987, 2.87, 9.853], [2.924, 0.456, 0.883], [3.458, 5.485, 0.353], [8.76, 4.59, 4.707], [5.621, 1.416, 6.962], [1.538, 7.561, 5.446], [10.7, 7.972, 3.243], [10.623, 9.893, 8.739], [5.797, 8.222, 10.083], [2.943, 4.983, 3.907], [5.604, 7.471, 7.667], [9.148, 5.934, 0.208], [0.489, 4.531, 9.722], [0.034, 2.976, 4.106], [8.682, 7.682, 8.746], [4.977, 10.72, 9.535], [6.008, 5.727, 0.149], [0.721, 5.99, 1.895], [6.363, 2.687, 10.353], [4.664, 9.764, 6.81], [9.851, 0.973, 0.971], [4.654, 3.032, 1.891], [3.217, 8.204, 10.391], [3.96, 0.203, 3.695], [5.704, 4.836, 5.327], [2.37, 4.642, 6.826], [8.716, 6.055, 2.697], [0.498, 5.415, 4.433], [8.62, 1.84, 4.65], [2.849, 7.717, 7.914], [6.084, 5.075, 2.777], [3.637, 7.194, 2.485], [0.763, 0.431, 3.58], [8.012, 2.337, 7.122], [9.747, 8.127, 5.782], [7.697, 5.21, 8.512], [7.428, 6.752, 6.091], [6.913, 0.564, 1.894], [0.298, 8.559, 0.308], [5.534, 8.95, 1.821], [7.791, 0.167, 9.96], [10.333, 10.52, 6.281], [9.997, 4.871, 7.056], [2.486, 10.101, 8.676], [2.167, 10.438, 5.896], [4.52, 7.869, 5.059], [1.112, 1.447, 9.371], [5.154, 4.265, 8.514], [6.921, 7.835, 3.884], [7.487, 9.964, 6.953], [9.148, 10.214, 3.652]], "Zn": [[3.025, 8.625, 6.156], [5.956, 5.499, 7.175], [7.083, 3.381, 8.563], [9.798, 6.246, 5.678], [6.947, 6.9, 9.241], [1.66, 4.974, 0.5], [6.561, 0.513, 8.429], [6.302, 9.927, 0.198], [9.585, 10.013, 10.592], [2.292, 0.212, 2.574], [1.681, 6.357, 7.102], [5.228, 1.304, 2.628], [7.519, 5.335, 1.258], [3.448, 3.546, 7.975]]}}, "run_times": ["melt and quench on the learned potential PET-MAD-S 1.6 (with VASP's single points, to correct its pressure), 6 runs (100 atoms): 5,203 to 7,448 s each on 4 vCPUs (AMD EPYC, Intel Xeon).", "r²SCAN+rVV10 relaxation in VASP, 6 runs (100 atoms): 649 to 3,027 s each on 16 vCPUs (AMD EPYC, Intel Xeon).", "r²SCAN response to a field in VASP, 4 runs (100 atoms): 1,301 to 2,382 s each on 16 vCPUs (AMD EPYC, Intel Xeon).", "r²SCAN+rVV10 force constants in VASP, 4 runs (100 atoms): 1,797 to 2,165 s each on 16 vCPUs (AMD EPYC, Intel Xeon).", "r²SCAN+rVV10 elastic constants in VASP, 5 runs (100 atoms): 2,096 to 8,221 s each on 16 vCPUs (AMD EPYC, Intel Xeon).", "HSE06 levels in VASP, 4 runs (100 atoms): 241 to 353 s each on 16 vCPUs (AMD EPYC, Intel Xeon).", "r²SCAN optical spectrum in VASP, 4 runs (100 atoms): 701 to 917 s each on 16 vCPUs (AMD EPYC, Intel Xeon).", "r²SCAN+rVV10 elastic constants in VASP, with no result: 2,331 s on 16 vCPUs (Intel Xeon)."]}